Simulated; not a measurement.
{"property": "migration barrier, by several methods", "host": "SiC", "host_structure": "4H", "defect": "interstitial Ga", "charge": 3, "unpaired_electrons": 0, "definition": "The highest point of the lowest path that was found on which the guest can travel without end in at least one direction, counted from the defect's lowest form (a form is a relaxed local minimum), at a fixed charge and spin. As for diffusion in equilibrium, the path needn't pass through that form, though a guest that starts there has to get out of it first. The guest may take a host atom's site while that atom stays beside it (within 3.3 Å for the lowest form, unless the path has a lower one, and about 4.7 Å on the way, or 0.3 Å more in the larger cell). It leaves out the energy to form the defect, and any trapping at others. That path is r²SCAN's, for travel within the (0 0 1) plane. A rough first look in r²SCAN tried the charges +3 and +1. This one was taken as the lowest of those over part of the gap. It needn't be the stable one at a given Fermi level.", "in_every_method": "The structures are r²SCAN's, in fixed supercells on the host's r²SCAN lattice, and the other methods' values are at those. A method shares the doubts of those that it builds on. There is no zero-point, thermal or spin–orbit term, and the two functionals have no added dispersion term. The values are for supercells with no spin polarisation, and a state with opposite moments on two parts of the defect can be lower. A charged cell has a uniform background, and no correction, which would nearly cancel in a barrier.", "check_against_measurements": "Only the two functionals were set against measurements of anything like this defect. The search can miss a lower form or path, which no later method would mend, and a measured barrier can include trapping or be along a harder direction.", "methods": [{"method": "r²SCAN", "program": "dft", "how": "Plane-wave PAW DFT, on the host's r²SCAN lattice, with the supercell fixed and all atoms free. Forms were relaxed from many starts and joined by climbing-image elastic bands, in r²SCAN at 420 eV, in 96 sites with one mean-value k-point. The search then went on from its low forms and hops in 400 sites with one mean-value k-point. In all it took 111 relaxations and 93 bands in r²SCAN. r²SCAN's barrier is from single points on the deciding structures, at 520 eV with 2×2×2 k-points. Those runs were made earlier, and aren't among the times below.", "known_error": "It missed 10 loosely measured barriers of interstitials, most in nitrides, by 0.43 eV on average (at worst 1.15 too low).", "barrier_eV": 1.61}, {"method": "HSE06", "program": "dft", "how": "r²SCAN's value, plus the change from r²SCAN to HSE06 in self-consistent single points, in 96 sites at 520 eV with one mean-value k-point.", "known_error": "With its own structures it did about as well as r²SCAN on those.", "barrier_eV": 1.65}, {"method": "RPA+ on r²SCAN's orbitals", "program": "dft", "how": "r²SCAN's value, plus the change from r²SCAN to exact exchange with random-phase correlation and a local short-range correction, evaluated once on r²SCAN's orbitals. That is for the whole cell of 96 sites at 500 eV, without the cores' correlation, at the one k-point (½, ½, 0).", "known_error": "It wasn't checked on this sort of defect, and was no nearer than r²SCAN to other guests' measured barriers. Another k-point moved its change by up to 0.24 eV in a test with a small gap, and by 0.03 or less in four others.", "barrier_eV": 1.63, "each_run_with_its_scf": ["10.0 minutes on 32 vCPUs, with 18 GiB", "11.3 minutes on 32 vCPUs, with 18 GiB"]}, {"method": "RPA+ on HSE06's orbitals", "program": "dft", "how": "HSE06's value, plus the change from HSE06 to exact exchange with random-phase correlation and a local short-range correction, evaluated once on HSE06's orbitals. That is for the whole cell of 96 sites at 500 eV, without the cores' correlation, at the one k-point (½, ½, 0).", "known_error": "It wasn't checked on this sort of defect, and was no nearer than r²SCAN to other guests' measured barriers. Other k-points moved its change by up to 0.05 eV in five hops in Si and Ge.", "barrier_eV": 1.62, "each_run_with_its_scf": ["14.6 minutes on 32 vCPUs, with 22 GiB", "11.0 minutes on 32 vCPUs, with 22 GiB"]}, {"method": "CCSD(T) embedded in RPA+", "program": "dft", "how": "The value in RPA+ on HSE06's orbitals, plus the change when coupled cluster with singles, doubles and perturbative triples replaces it for 90 electrons on and around 1 Ga, 2 Si and 10 C, in the same cell and at the same k-point. It keeps about 8 to 11 virtual natural orbitals for each occupied one, with an MP2 correction for more. The rest of the crystal stays in RPA+.", "known_error": "It wasn't checked on this sort of defect, and was no nearer than r²SCAN to other guests' measured barriers. A larger region or more virtual orbitals moved it by up to 0.03 eV in five simple closed-shell hops.", "barrier_eV": 1.65, "each_run_with_its_scf_and_rpa": ["52.2 minutes on 60 vCPUs, with 66 GiB", "97.5 minutes on 60 vCPUs, with 66 GiB"]}], "warnings_in_those_runs": {"correlation_precision": "With these settings, the correlated method runs partly below double precision."}, "structures": {"about": "r²SCAN's places in the smaller cell, in Å, of the atoms near the change, at the minimum and then at the saddle, where like atoms are paired by nearness. The saddle needn't lie beside the minimum, so the arrows needn't show a single hop, and an atom's periodic image may be nearer to the guest than the place that is shown. A star marks CCSD(T)'s region.", "unit_cell_ang": [[3.078, 0.0, 0.0], [-1.539, 2.665, 0.0], [0.0, 0.0, 10.077]], "supercell_ang": [[0.0, 0.0, 10.077], [0.0, 10.661, 0.0], [-9.233, -5.33, 0.0]], "atoms": ["Ga* 0.00 0.00 0.00 → -0.87 -0.06 -1.91", "Si* -1.37 0.79 -2.70 → -1.43 0.90 -3.85", "Si* 1.69 -0.98 -1.40 → 0.31 -0.09 0.09", "C* -2.90 1.67 -3.33 → -2.97 1.70 -3.43", "C* -1.47 0.85 -0.86 → -1.32 0.79 -0.39", "C* 0.20 -0.11 1.89 → 0.24 -0.12 1.90", "C* 1.84 0.76 -0.87 → 1.73 0.78 -0.78", "C* 0.26 -1.97 -0.88 → 0.18 -1.83 -0.82", "C* 3.21 -1.85 -0.83 → 3.28 -1.88 -0.81", "C* 1.73 -1.00 -3.25 → 1.75 -1.02 -3.33", "C* 0.18 1.68 -3.33 → 0.20 1.64 -3.37", "C* -1.36 0.78 -5.81 → -1.35 0.79 -5.74", "C* -1.37 -1.00 -3.33 → -1.36 -1.08 -3.43", "Si -2.90 1.67 -5.21 → -3.08 1.77 -5.32", "Si 1.73 -2.96 -0.07 → 1.76 -2.77 -0.19", "Si 3.43 -0.01 -0.07 → 3.30 -0.11 -0.17", "Si 0.06 -2.00 -2.82 → 0.30 -2.02 -2.76", "Si 1.76 0.94 -2.82 → 1.77 0.75 -2.69", "Si 3.40 -1.96 -2.81 → 3.30 -1.91 -2.69", "Si 0.18 1.67 -5.23 → 0.34 1.73 -5.29", "Si -1.36 -1.00 -5.23 → -1.34 -1.13 -5.33", "Si -2.92 -0.09 -0.18 → -2.92 -0.11 -0.07", "Si -1.36 0.79 2.39 → -1.36 0.80 2.35", "Si 1.74 0.78 2.39 → 1.80 0.79 2.38", "Si -2.90 -1.89 -2.70 → -2.94 -1.93 -2.71", "C -2.86 -1.87 -0.81 → -2.87 -1.86 -0.81", "Si -1.38 2.57 -0.17 → -1.34 2.60 -0.12", "Si 0.19 -1.90 2.39 → 0.22 -1.93 2.36", "Si 1.74 2.57 -0.17 → 1.75 2.57 -0.16", "Si -4.41 0.76 -2.70 → -4.43 0.75 -2.70", "Si -2.87 3.43 -2.70 → -2.88 3.45 -2.70", "Si 0.19 3.46 -2.70 → 0.18 3.44 -2.68", "Si -1.35 -2.79 -0.17 → -1.35 -2.78 -0.17"]}, "run_times": ["r²SCAN single point, in the DFT code, 2 runs (97 atoms): 7 to 8 s each on 16 vCPUs (AMD EPYC, Intel Xeon).", "HSE06 single point, in the DFT code, 2 runs (97 atoms): 16 to 26 s each on 16 vCPUs (AMD EPYC).", "RPA+ single point on r²SCAN's orbitals, in the DFT code, 2 runs (97 atoms): 603 to 682 s each on 32 vCPUs (AMD EPYC).", "RPA+ single point on HSE06's orbitals, in the DFT code, 2 runs (97 atoms): 659 to 878 s each on 32 vCPUs (AMD EPYC).", "CCSD(T) within RPA+ single point on HSE06's orbitals, in the DFT code, 2 runs (97 atoms): 3,131 to 5,853 s each on 60 vCPUs (AMD EPYC, Intel Xeon)."]}